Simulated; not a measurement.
{"formula": "Co3Si7", "space_group": "Im-3m", "property": "band gap under pressure", "method": {"name": "r²SCAN, from cells of slightly less and more volume with the shape and atoms relaxed, at 0 K", "program": "dft", "known_error": "In our tests of r²SCAN on nine mostly stiff crystals without moments, the gap's dE/d ln V was on average 1.0 eV from the measured one and its dE/dP 7 meV per GPa, though a soft crystal's error per GPa can be many times that."}, "notes": ["The remaining notes are on the crystal's structure and ground state.", "r²SCAN puts the magnetic metals Cr, Fe and Co too low in energy beside many of their compounds, so one that has been made can seem unstable, most of all where that element is among its competing phases.", "In an intermetallic compound, boride, carbide or silicide of a transition metal, the gap in r²SCAN can be too wide as well as too narrow."], "caution": "Some of these results are doubtful; see the notes after them.", "structure": {"cell": {"a": 7.91}, "sites": [["Co", "12e", 0.3428, 0, 0], ["Si", "12d", 0.25, 0, 0.5], ["Si", "16f", 0.1656, 0.1656, 0.1656]], "relaxed_in": "r²SCAN", "starting_structure": "a guess, made by putting other elements into a known structure and scaling its cell"}, "values": {"gap_slope_with_pressure_meV_per_GPa": null, "gap_slope_with_log_volume_eV": null, "least_direct_gap_slope_with_log_volume_eV": -0.9, "hydrostatic_bulk_modulus_GPa": 185}, "ground_state": {"method": "r²SCAN", "program": "dft", "energy_above_hull_meV_per_atom": 125, "band_gap_eV": 0.28, "magnetic_order": "none"}, "notes_on_the_results": {"notes": ["With 1% less and more volume (steps of 0.01 in ln V), and the shape and atoms relaxed, the pressure changes by +1.90 and −1.81 GPa, which is a bulk modulus of 185 GPa.", "The r²SCAN gap changes by +4 meV when squeezed and by −9 meV when stretched. Those make no single slope, as the bottom of the conduction bands moves to another k-point when stretched. The squeezed side alone gives a dE/d ln V of −0.37 eV and the stretched side −0.95, and neither counts as a result.", "The least direct gap changes by +9 meV when squeezed and by −9 meV when stretched, so its dE/d ln V is −0.90 eV and its dE/dP is 4.8 meV per GPa.", "A slope of under 1 eV in the volume is within the method's error, so even its sign is unsure."]}, "run_times": {"this_property": ["r²SCAN relaxation in a fixed cell, 3 runs (20 atoms, 6×6×6 k-mesh): from 6 s (2 steps) to 12 s (4 steps) on 16 vCPUs (AMD EPYC), summing to 26 s.", "r²SCAN single point with band energies, 3 runs (20 atoms, 5×5×5 k-mesh, bands at 31 k-points): 14 to 15 s each on 4 vCPUs (AMD EPYC), summing to 43 s.", "Together these used 9.8 vCPU-minutes."]}}